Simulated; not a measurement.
{"formula": "ZnHfN2", "space_group": "P3m1", "property": "refractive index and optical absorption", "method": {"name": "r²SCAN by independent particles, moved to HSE06's gap, without excitons, local fields, phonons or spin–orbit coupling", "program": "dft", "known_error": "In our tests on 54 crystals with direct gaps over 1.2 eV, it missed the refractive index measured below the gap by 3% on average, while Abbe numbers were about a quarter too high, and absorption near the edge was often only half the measured."}, "notes": ["The onsets share the error of HSE06's gap. In our tests on 150 semiconductors to which it gave 1 to 4 eV, HSE06 missed the measured gap by 0.3 eV on average, and was up to about 1 eV too narrow in ionic ones.", "The remaining notes are on the crystal's structure and ground state.", "The gap in r²SCAN is typically 20 to 30% too narrow, by our tests."], "caution": "The crystal's structure or ground state is in some doubt; see the notes after the results.", "values": {"refractive_index_at_long_wavelengths": 2.61, "electronic_permittivity": 6.8, "refractive_index_at_589_nm": 2.73, "refractive_index_at_589_nm_by_polarisation": {"across c": 2.79, "along c": 2.61}, "birefringence_at_long_wavelengths": 0.159, "birefringence_at_589_nm": 0.187, "abbe_number": 17, "onset_of_direct_absorption_at_1_per_μm_eV": 3.77, "onset_above_band_gap_eV": 0.41, "onset_of_direct_absorption_at_10_per_μm_eV": 4.25, "direct_absorption_at_589_nm_per_μm": 0, "efficiency_of_an_ideal_solar_cell_0.5_μm_thick_by_direct_absorption_percent": 0.3}, "structure": {"cell": {"a": 3.246, "c": 5.281}, "sites": [["Zn", "1a", 0, 0, 0], ["Hf", "1b", "1/3", "2/3", 0.4493], ["N", "1a", 0, 0, 0.6345], ["N", "1c", "2/3", "1/3", 0.1946]], "relaxed_in": "r²SCAN", "starting_structure": "a calculated one from the Materials Project"}, "ground_state": {"method": "r²SCAN", "program": "dft", "energy_above_hull_meV_per_atom": 0, "magnetic_order": "none"}, "notes_on_the_results": {"notes": ["Every transition is moved up by 0.79 eV, which makes the least direct gap 3.73 eV, as in HSE06. The band gap in HSE06 is 3.36 eV, and without phonons nothing is absorbed between the two.", "The transition across r²SCAN's least direct gap, at Γ, is allowed: its Kane energy 2|p|²/m is 5.7 eV, as a mean over polarisations (8.6 across c and 0.00 along c). That is summed over the 2 transitions within about 0.03 eV of the lowest.", "Some polarisation reaches 1 per μm at 3.75 eV, and at 4.22 eV all of them do, a spread of 0.48 eV. By axis, it is first reached at 3.75 eV across c and 4.22 eV along c.", "Up to 11 eV, the mean ε₂, smoothed, has peaks of 15 at 4.9 eV, 7.6 at 8.9 eV and 6.7 at 10.4 eV.", "Spin–orbit coupling, which is left out, narrows the band gap by 0.06 eV, but hardly changes the least direct one.", "The remaining notes are on the crystal's structure and ground state.", "Learned potentials relaxed some other structures of this formula and put them higher, and DFT didn't calculate them, so one may still be lower."]}, "run_times": {"this_property": ["HSE06 single point with band energies, 2 runs (4 atoms, 240 k-points, bands at 1 k-point): 10 to 23 s each on 16 vCPUs.", "r²SCAN single point with independent-particle optics, 2 runs (4 atoms, 450 k-points): 10 s (1 k-point for the optics, 12 empty bands) and 5.2 min (17 empty bands) on 4 vCPUs (Intel Xeon).", "Together these used 30 vCPU-minutes."]}}